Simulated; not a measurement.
{"series": "Crystals in Im-3m with 6+8 Ga and 6 X in the primitive cell: Hall coefficients", "what_changes": "the element X, and at times its site or the structure's type", "about": "These values are gathered from the members' own records, and the series may have further members that aren't given here. A pair of members is compared in the methods that have both. The methods disagree on it if two put it in opposite orders, each by more than any stated margin, and it's otherwise too close to tell if one is within that margin. Signs are counted likewise. A percentage is null where the mean size is within the margin. Agreement between methods doesn't show that they're right.", "quantities": [{"quantity": "the mean weak-field Hall coefficient at 295 K, for equal mean free paths, in 1e-10 m³/C", "methods_and_checks": ["Plane-wave PAW DFT, on perfect crystals at zero pressure, some of which may really be disordered, or stable only at another pressure or temperature. The main method is r²SCAN. Every method takes the main one's 0 K lattice. The transport is semiclassical, and the scattering isn't calculated: all states are assumed to have equal paths. The mean is a third of the Hall tensor's trace, and is negative for electrons. Our Hall coefficients missed their lab check, which was fixed beforehand for equal paths. In 15 nonmagnetic compounds at room temperature, two of them silicides and none an aluminide, the main method's differed from the measured ones by a median 59%, with one sign wrong, and 5 of 14 elements' signs were wrong too. For equal times the compounds' differed by 57%, with no sign wrong. With the phonons' own scattering they differed by 39%, with no sign wrong, in the 14 that gave a value. Most of the measurements are of films or were read off figures, and three doubtful ones were left out. Other studies of three of our worst misses, which we looked for only afterwards, differ from those used by up to tenfold and lie nearer to ours, so these figures may overstate our errors up to twofold."], "members": [{"member": "Pd3Ga7 (Im-3m)", "note": "In HSE06 the program warned of a possible lower state, with a gap or unpaired spins, though true metals can get that warning too. None was searched for. The mean Hall coefficient's sign depends on the scattering: r²SCAN's for equal paths is the opposite of that for equal times, and so may be wrong.", "r²SCAN": 2.3, "PBEsol": 2.13, "LAK": 2.52, "HSE06": 2.44, "r²SCAN with spin–orbit coupling": 2.33}, {"member": "Pt3Ga7 (Im-3m)", "note": "In HSE06 the program warned of a possible lower state, with a gap or unpaired spins, though true metals can get that warning too. None was searched for. For a field along at least one axis, the Hall coefficient's sign depends on the scattering.", "r²SCAN": 2.63, "PBEsol": 2.76, "LAK": 2.66, "HSE06": 2.6, "r²SCAN with spin–orbit coupling": 2.56}], "agreement": {"margin": 0.05, "all methods": {"on_each_member's_sign": {"agree": 2, "disagree": 0}, "on_each_pair's_order": {"agree": 1, "disagree": 0}}, "PBEsol against r²SCAN": {"on_each_member's_sign": {"agree": 2, "disagree": 0}, "on_each_pair's_order": {"agree": 1, "disagree": 0}, "mean_difference": -0.02, "mean_absolute_difference_as_percent_of_the_mean_size": 6.1, "mean_absolute_difference_in_changes_between_members_as_percent_of_their_mean_size": 90.9}, "LAK against r²SCAN": {"on_each_member's_sign": {"agree": 2, "disagree": 0}, "on_each_pair's_order": {"agree": 1, "disagree": 0}, "mean_difference": 0.125, "mean_absolute_difference_as_percent_of_the_mean_size": 5.1, "mean_absolute_difference_in_changes_between_members_as_percent_of_their_mean_size": 57.6}, "HSE06 against r²SCAN": {"on_each_member's_sign": {"agree": 2, "disagree": 0}, "on_each_pair's_order": {"agree": 1, "disagree": 0}, "mean_difference": 0.055, "mean_absolute_difference_as_percent_of_the_mean_size": 3.4, "mean_absolute_difference_in_changes_between_members_as_percent_of_their_mean_size": 51.5}, "r²SCAN with spin–orbit coupling against r²SCAN": {"on_each_member's_sign": {"agree": 2, "disagree": 0}, "on_each_pair's_order": {"agree": 1, "disagree": 0}, "mean_difference": -0.02, "mean_absolute_difference_as_percent_of_the_mean_size": 2.0, "mean_absolute_difference_in_changes_between_members_as_percent_of_their_mean_size": 30.3}}}, {"quantity": "the mean weak-field Hall coefficient at 295 K, for equal relaxation times, in 1e-10 m³/C", "methods_and_checks": ["Plane-wave PAW DFT, on perfect crystals at zero pressure, some of which may really be disordered, or stable only at another pressure or temperature. The main method is r²SCAN. Every method takes the main one's 0 K lattice. The transport is semiclassical, and the scattering isn't calculated: all states are assumed to have equal times. The mean is a third of the Hall tensor's trace, and is negative for electrons. Our Hall coefficients missed their lab check, which was fixed beforehand for equal paths. In 15 nonmagnetic compounds at room temperature, two of them silicides and none an aluminide, the main method's differed from the measured ones by a median 59%, with one sign wrong, and 5 of 14 elements' signs were wrong too. For equal times the compounds' differed by 57%, with no sign wrong. With the phonons' own scattering they differed by 39%, with no sign wrong, in the 14 that gave a value. Most of the measurements are of films or were read off figures, and three doubtful ones were left out. Other studies of three of our worst misses, which we looked for only afterwards, differ from those used by up to tenfold and lie nearer to ours, so these figures may overstate our errors up to twofold."], "members": [{"member": "Pd3Ga7 (Im-3m)", "note": "In HSE06 the program warned of a possible lower state, with a gap or unpaired spins, though true metals can get that warning too. None was searched for. The mean Hall coefficient's sign depends on the scattering: r²SCAN's for equal paths is the opposite of that for equal times, and so may be wrong.", "r²SCAN": -0.71, "PBEsol": -0.407, "LAK": -0.925, "HSE06": -0.752, "r²SCAN with spin–orbit coupling": -0.637}, {"member": "Pt3Ga7 (Im-3m)", "note": "In HSE06 the program warned of a possible lower state, with a gap or unpaired spins, though true metals can get that warning too. None was searched for. For a field along at least one axis, the Hall coefficient's sign depends on the scattering.", "r²SCAN": -0.05, "PBEsol": 0.387, "LAK": 0.291, "HSE06": -0.24, "r²SCAN with spin–orbit coupling": 0.529}], "agreement": {"margin": 0.05, "all methods": {"on_each_member's_sign": {"agree": 1, "disagree": 1}, "on_each_pair's_order": {"agree": 1, "disagree": 0}}, "PBEsol against r²SCAN": {"on_each_member's_sign": {"agree": 1, "disagree": 0, "too_close_to_tell": 1}, "on_each_pair's_order": {"agree": 1, "disagree": 0}, "mean_difference": 0.37, "mean_absolute_difference_as_percent_of_the_mean_size": 97.4, "mean_absolute_difference_in_changes_between_members_as_percent_of_their_mean_size": 20.3}, "LAK against r²SCAN": {"on_each_member's_sign": {"agree": 1, "disagree": 0, "too_close_to_tell": 1}, "on_each_pair's_order": {"agree": 1, "disagree": 0}, "mean_difference": 0.063, "mean_absolute_difference_as_percent_of_the_mean_size": 73.2, "mean_absolute_difference_in_changes_between_members_as_percent_of_their_mean_size": 84.2}, "HSE06 against r²SCAN": {"on_each_member's_sign": {"agree": 1, "disagree": 0, "too_close_to_tell": 1}, "on_each_pair's_order": {"agree": 1, "disagree": 0}, "mean_difference": -0.116, "mean_absolute_difference_as_percent_of_the_mean_size": 30.5, "mean_absolute_difference_in_changes_between_members_as_percent_of_their_mean_size": 22.4}, "r²SCAN with spin–orbit coupling against r²SCAN": {"on_each_member's_sign": {"agree": 1, "disagree": 0, "too_close_to_tell": 1}, "on_each_pair's_order": {"agree": 1, "disagree": 0}, "mean_difference": 0.326, "mean_absolute_difference_as_percent_of_the_mean_size": 85.8, "mean_absolute_difference_in_changes_between_members_as_percent_of_their_mean_size": 76.7}}}, {"quantity": "the transverse magnetoresistance at 295 K, in 10 T and for a path of 10 nm, in %", "methods_and_checks": ["Plane-wave PAW DFT, on perfect crystals at zero pressure, some of which may really be disordered, or stable only at another pressure or temperature. The main method is r²SCAN. Every method takes the main one's 0 K lattice. The transport is semiclassical, and the scattering isn't calculated: all states are assumed to have equal paths. It's a mean over three axes at right angles, and has no lab check."], "members": [{"member": "Pd3Ga7 (Im-3m)", "note": "In HSE06 the program warned of a possible lower state, with a gap or unpaired spins, though true metals can get that warning too. None was searched for.", "r²SCAN": 3.4, "PBEsol": 3.4, "LAK": 3.6, "HSE06": 3.4, "r²SCAN with spin–orbit coupling": 3.4}, {"member": "Pt3Ga7 (Im-3m)", "note": "In HSE06 the program warned of a possible lower state, with a gap or unpaired spins, though true metals can get that warning too. None was searched for.", "r²SCAN": 3.9, "PBEsol": 4.0, "LAK": 3.9, "HSE06": 3.8, "r²SCAN with spin–orbit coupling": 3.4}], "agreement": {"margin": 0.01, "all methods": {"on_each_member's_sign": {"agree": 2, "disagree": 0}, "on_each_pair's_order": {"agree": 0, "disagree": 0, "too_close_to_tell": 1}}, "PBEsol against r²SCAN": {"on_each_member's_sign": {"agree": 2, "disagree": 0}, "on_each_pair's_order": {"agree": 1, "disagree": 0}, "mean_difference": 0.05, "mean_absolute_difference_as_percent_of_the_mean_size": 1.4, "mean_absolute_difference_in_changes_between_members_as_percent_of_their_mean_size": 20.0}, "LAK against r²SCAN": {"on_each_member's_sign": {"agree": 2, "disagree": 0}, "on_each_pair's_order": {"agree": 1, "disagree": 0}, "mean_difference": 0.1, "mean_absolute_difference_as_percent_of_the_mean_size": 2.7, "mean_absolute_difference_in_changes_between_members_as_percent_of_their_mean_size": 40.0}, "HSE06 against r²SCAN": {"on_each_member's_sign": {"agree": 2, "disagree": 0}, "on_each_pair's_order": {"agree": 1, "disagree": 0}, "mean_difference": -0.05, "mean_absolute_difference_as_percent_of_the_mean_size": 1.4, "mean_absolute_difference_in_changes_between_members_as_percent_of_their_mean_size": 20.0}, "r²SCAN with spin–orbit coupling against r²SCAN": {"on_each_member's_sign": {"agree": 2, "disagree": 0}, "on_each_pair's_order": {"agree": 0, "disagree": 0, "too_close_to_tell": 1}, "mean_difference": -0.25, "mean_absolute_difference_as_percent_of_the_mean_size": 6.8, "mean_absolute_difference_in_changes_between_members_as_percent_of_their_mean_size": 100.0}}}]}